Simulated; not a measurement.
{"formula": "Bi2O2Se", "space_group": "I4/mmm", "property": "an insulator's quasiparticle gap, as photoemission measures it", "method": {"name": "G₀W₀, starting from the crystal as relaxed in r²SCAN", "program": "dft", "settings": {"start": "r²SCAN"}, "as_run": ["G₀W₀ from r²SCAN, by the DFT code, on the structure that r²SCAN relaxed in the DFT code, with the screening's full dependence on frequency and without spin–orbit coupling or phonons."], "by_quantity": ["band gap, least direct gap: G₀W₀ from r²SCAN"], "in_general": "One step of many-body perturbation theory corrects a starting functional's band edges for screened exchange and correlation. Excitons, phonons and spin–orbit coupling, which usually lower absorption edges, are left out. Started from r²SCAN it averaged 0.1 eV above 24 simple solids' measured gaps, and started from HSE06 0.3, scattering by 0.2. From r²SCAN, shallow filled d levels left gaps too narrow, by 1.4 eV in CuCl and 0.5 in ZnO, probably partly because our basis is incomplete. The DFT code calculates the quasiparticle levels. Our own scripts extrapolate them in plane waves and k-points, interpolate the corrections onto the crystal's denser bands, and for heavy atoms may estimate spin–orbit coupling from its effect in r²SCAN."}, "notes": ["G₀W₀ from r²SCAN, by the DFT code, on the structure that r²SCAN relaxed in the DFT code, with the screening's full dependence on frequency and without spin–orbit coupling or phonons."], "structure": {"cell": {"a": 3.893, "c": 12.287}, "sites": [["Bi", "4e", 0, 0, 0.3524], ["O", "4d", 0, 0.5, 0.25], ["Se", "2a", 0, 0, 0]], "relaxed_in": "r²SCAN", "starting_structure": "a calculated one from the Materials Project"}, "values": {"band_gap_by_G₀W₀_from_r²SCAN_in_eV": 1.19, "least_direct_gap_by_G₀W₀_from_r²SCAN_in_eV": 2.12, "excess_of_the_least_direct_gap_over_the_band_gap_by_G₀W₀_from_r²SCAN_in_eV": 0.93}, "notes_on_the_results": {"notes": ["Band gap by G₀W₀: 1.19 eV, indirect, from the zone-boundary point k = (0.5, 0, 0.5) to Γ. The least direct gap is 2.12 eV, at Γ. Here k is in the reciprocal axes of the conventional cell.", "In r²SCAN, G₀W₀'s two edge states lie 0.83 eV apart. With bare exact exchange in place of r²SCAN's exchange and correlation they would lie 6.1 eV apart, so screening takes back 4.9 eV. The quasiparticles' weights Z are 0.76 at the top and 0.81 at the bottom.", "Convergence: 144 k-points, with the screening and the empty bands cut off at 100 eV, give an unconverged 1.10 eV. Extrapolating the mesh, from 72 and 144 points, changes that by −0.01 eV. Extrapolating the basis, by runs with harder PAW files and cutoffs of up to 400 eV on a coarser mesh, and by a remainder that is fitted to higher cutoffs in small cells, changes it by +0.09 eV. The numerical error is about ±0.05 eV, mostly from the basis.", "Spin–orbit coupling narrows r²SCAN's gap by 0.25 eV, and with its effect on each edge G₀W₀ would give about 0.93 eV."], "on_the_method": {"caveats": ["The numerical error is about ±0.05 eV, mostly from the basis."], "uncertainty_of_the_calculation": {"band gap": "0.05 eV"}}}, "run_times": {"this_calculation": ["G₀W₀@r²SCAN quasiparticle energies with their ground state, 5 runs (5 atoms): from 8 s (2×2×2 k-mesh, 240 bands, 100 eV screening cutoff) to 4.7 min (144 k-points, 240 bands, 100 eV screening cutoff) on 4 vCPUs (Intel Xeon), summing to 9.3 min.", "G₀W₀@r²SCAN quasiparticle energies with their ground state (5 atoms, 2×2×2 k-mesh, 1,728 bands, 400 eV screening cutoff): 2.1 min on 16 vCPUs (AMD EPYC).", "r²SCAN single point with band energies (5 atoms, 243 k-points, bands at 20 k-points): 7 s on 4 vCPUs (Intel Xeon).", "r²SCAN+SOC single point with band energies (5 atoms, 147 k-points, with a search for the band edges over many further k-points): 24 s on 16 vCPUs (AMD EPYC).", "Together these used 78 vCPU-minutes."]}}